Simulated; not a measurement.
{"property": "adsorption energy", "adsorbate": "Hf(OEt)4", "adsorbate_name": "tetraethoxohafnium", "adsorbate_formula": "C8H20HfO4", "surface": "bare Ru(0001)", "series": ["Adsorption of compounds of Hf on bare Ru(0001), changing the ligands", "Adsorption of Hf(OEt)4 on the close-packed faces of bare metals, changing the metal", "Adsorption of Hf(OEt)4 on the metals, nitrides and oxides that meet in selective deposition, changing the surface", "Adsorption of Hf(OEt)4 on Ru(0001), changing how the surface is ended"], "definition": "The energy of the slab with one adsorbate, less those of the relaxed clean slab and the free adsorbate, so that a negative one means binding. It has no zero-point, thermal or spin–orbit term.", "method": "Plane-wave PAW DFT, with a dipole correction and Gaussian smearing of 0.2 eV, extrapolated to none. r²SCAN+rVV10 relaxed the slabs at a cutoff of 570 eV with a shifted 2×2 mesh, and their energies are single points with a shifted 3×3 mesh. rev-vdW-DF2 and vdW-DF2 each relaxed the lowest structure and its references again, with no search of its own (so a looser form may be lower in it) and with the slab scaled to its own lattice, at 510 eV (570 for vdW-DF2). The free adsorbate is in a box, at Γ with 0.01 eV of smearing, relaxed from a conformer that the learned potential OrbMol chose. The DFT code's cutoffs are the middle of a smooth edge, and its single points have its search for lower electronic states. The slab's runs have no spin.", "slab": "The slab was cut from the bulk crystal, with 4 atomic layers. The lowest 2 are held at the bulk's places. Its pattern was then repeated in a wider cell. Its cell has 100 Ru, and one adsorbate on one side, which is 0.63 per nm².", "search": "The learned potential PET-MAD with D3 and another learned potential proposed poses from 240 starts and 48 further moves. DFT took a few steps in 10 trials, and went on to relax 2. The search was for the whole molecule, and didn't look for its reactions, whose products may lie much lower. Starts were put in contact, so a barrier may lie between the gas and a structure here.", "known_errors": "Against 16 measured energies of NH₃ and small organic molecules on Cu, Ag, Au and Pt, r²SCAN+rVV10 failed our check. It missed them by 0.22 eV on average (31% of their mean), always binding too strongly, and changes between like cases by 0.22 eV (42%). The other methods' errors in the energies were 11% in rev-vdW-DF2, 34% in vdW-DF2 and 55% in RPBE (4 cases). None of those adsorbates had Hf. Against the RPA on its own structures, on Cu, Ru, Mo and TiN, r²SCAN+rVV10 bound molecules more strongly by 0.42 eV on average (44%, in 38 cases), and atoms and radicals by 0.45 eV (12%, in 17). rev-vdW-DF2 did so by 21% and 13%. In 70 random cases, two searches that were at least as thorough as this one differed by over 0.05 eV in five (by up to 1.2 eV, or about 50%), and in a sixth only one of them found a minimum with the molecule whole. So a lower structure is missed in a few per cent or more. In 25 cases, 1.3 to 2 times the area moved the energy by 0.02 eV on average (1%), and 0.19 at most. On ten metallic faces two more held layers moved CO's and O's energies by 0.06 eV on average (2%), and by 0.13 at most.", "notes": ["The energies count from a single molecule, but its vapour can be largely dimers or larger clusters, from which it would bind less strongly."], "adsorption_energy_eV": {"r²SCAN+rVV10": -3.4, "rev-vdW-DF2": -2.78, "vdW-DF2": -1.8}, "agreement": "The 3 functionals agree on the sign. They span 1.60 eV, or 47% of r²SCAN+rVV10's value.", "log10_of_the_desorption_rate_per_s": {"about": "Only an estimate, which takes the binding energy for the barrier. Its prefactor of 1e16 per second is assumed, and could be off by two or three powers of ten. Each 0.1 eV of error in the energy is about another, and r²SCAN+rVV10 mostly binds too strongly, so the true rate is probably higher, and may lie outside the range. A reaction may come first.", "150 °C": {"r²SCAN+rVV10": -24, "range_over_the_functionals": [-24, -5]}, "300 °C": {"r²SCAN+rVV10": -14, "range_over_the_functionals": [-14, 0]}}, "in_r²SCAN+rVV10": {"geometry": {"about": "A bond here is a distance within 0.4 Å of the sum of two covalent radii, or 0.3 Å with H.", "binding": "Its Hf is bonded to 1 Ru of the surface; 3 of its O are each bonded to 1 Ru of the surface.", "bonds_to_the_surface": {"adsorbate Hf (which had bonds to 4 O) to surface Ru": {"ang": [2.61], "bond_index_ICOBI": [0.68]}, "adsorbate O (which had bonds to 1 C and 1 Hf) to surface Ru": {"ang": [2.13, 2.13, 2.15], "bond_index_ICOBI": [0.31, 0.29, 0.3]}}, "height_of_its_lowest_O_over_the_outermost_Ru_ang": 2.14, "its_most_changed_bonds_free_and_adsorbed_ang": {"Hf–O": [[1.922, 2.117], [1.918, 2.103], [1.922, 2.061], [1.915, 1.919]], "C–O": [[1.398, 1.423], [1.397, 1.421], [1.397, 1.413], [1.398, 1.407]], "C–H": [[1.097, 1.108], [1.091, 1.102], [1.092, 1.101], [1.097, 1.105]]}, "largest_move_in_the_slab_but_for_H_ang": {"Ru": 0.11}, "shortest_distance_to_its_periodic_images_ang": 5.46}, "parts_of_the_energy_eV": {"straining_the_slab": 0.26, "straining_the_adsorbate": 2.61, "between_its_periodic_images_without_the_slab": -0.01, "joining_the_two_in_those_shapes": -6.26}, "rVV10's_term_within_the_whole_eV": -1.34, "bader_charges_e": {"net_on_the_adsorbate's_atoms": -0.16, "at_its_closest_bonds_before_and_after": {"adsorbate Hf (which had bonds to 4 O)": [2.65, 2.39], "adsorbate O (which had bonds to 1 C and 1 Hf)": [-1.28, -1.2], "surface Ru": [-0.06, -0.4]}}, "dipole_of_the_free_adsorbate_debye": 0.96, "work_function_clean_and_covered_eV": [5.15, 3.98], "d_band_centre_of_the_clean_site_from_the_fermi_level_eV": {"Ru": -1.58}, "other_relaxed_structures": [{"binding": "3 of its O are each bonded to 1 Ru of the surface.", "closest_bonds": ["adsorbate O (which had bonds to 1 C and 1 Hf) to surface Ru, 2.18 Å", "adsorbate O (which had bonds to 1 C and 1 Hf) to surface Ru, 2.19 Å"], "energy_from_the_same_zero_eV": -3.11}], "structure": {"about": "In Å, from the slab's nearest atom, with z along the outward normal.", "cell_ang": [[13.485, 0.0, 0.0], [-6.743, 11.678, 0.0], [0.0, 0.0, 30.0]], "adsorbate": ["Hf 0.39 2.31 2.26", "C -0.73 6.36 3.32", "C 0.46 5.50 2.99", "O 0.11 4.41 2.14", "H -0.43 7.21 3.94", "H -1.18 6.77 2.40", "H -1.51 5.79 3.84", "H 1.24 6.10 2.49", "H 0.91 5.08 3.90", "C 3.90 2.23 3.81", "C 2.64 2.35 4.64", "O 1.49 2.35 3.84", "H 3.98 3.07 3.11", "H 3.90 1.31 3.22", "H 4.79 2.23 4.45", "H 2.66 3.27 5.23", "H 2.57 1.51 5.35", "C -2.51 2.95 4.22", "C -2.67 3.04 2.71", "O -1.66 2.29 2.07", "H -2.58 1.91 4.54", "H -1.55 3.36 4.53", "H -3.30 3.52 4.71", "H -2.62 4.10 2.38", "H -3.65 2.65 2.40", "C -0.94 -1.58 3.27", "C 0.36 -0.88 2.99", "O 0.19 0.23 2.11", "H -1.68 -0.89 3.68", "H -1.37 -2.00 2.34", "H -0.79 -2.42 3.96", "H 0.81 -0.50 3.92", "H 1.09 -1.58 2.53"], "nearest_atoms_of_the_slab": ["Ru 0.00 0.00 0.00", "Ru -1.47 2.33 -0.06", "Ru -0.01 4.67 0.01", "Ru -1.39 -2.36 -0.07", "Ru -1.40 7.02 -0.07", "Ru -2.77 4.69 -0.09", "Ru -4.13 2.33 -0.10", "Ru 1.40 2.33 -0.14", "Ru 1.33 7.02 -0.08", "Ru 1.33 -2.35 -0.08", "Ru 4.02 2.34 -0.08", "Ru 2.69 4.66 -0.09", "Ru 2.69 0.01 -0.09", "Ru -2.76 -0.02 -0.09", "Ru -4.09 -2.34 -0.07", "Ru -5.44 4.68 -0.08", "Ru -0.03 9.34 -0.07", "Ru -4.08 7.01 -0.07", "Ru 5.36 4.67 -0.08", "Ru 5.36 0.00 -0.07", "Ru -0.03 -4.68 -0.08", "Ru -2.73 -4.67 -0.07", "Ru -2.73 9.34 -0.07"]}}, "as_the_other_functionals_relaxed_it": {"rev-vdW-DF2": {"lattice_longer_by_percent": 0.5, "bond_from_its_Hf_to_Ru_ang": 2.62}, "vdW-DF2": {"lattice_longer_by_percent": 3.6, "bond_from_its_Hf_to_Ru_ang": 2.72}}, "orbital_levels_from_the_vacuum_eV": {"about": "An empty level within 1.2 eV of the vacuum is left out.", "r²SCAN+rVV10": {"free_adsorbate": {"highest_filled": -6.16}}}, "runs_below": "They are those on the slab with its adsorbate, and any that ran out of memory. The references' had like inputs, and are left out with their warnings. The first steps were stopped after six on purpose, which the DFT code can call a failure.", "run_times": ["relaxations with a learned potential, and not DFT (133 atoms): 54 s on one shared H100.", "search for poses with the learned potential PET-MAD-S 1.6.0 and D3 (133 atoms): 1,784 s on 16 vCPUs (AMD EPYC).", "run in the DFT code that needed more memory, 7 runs: 77 to 362 s each on 8 vCPUs (AMD EPYC, Intel Xeon).", "r²SCAN+rVV10 first steps from several poses in the DFT code, 3 runs (133 atoms): 660 to 1,990 s each on 16 vCPUs (AMD EPYC).", "r²SCAN+rVV10 relaxation, 2 runs (133 atoms): 1,372 to 1,550 s each on 16 vCPUs (AMD EPYC).", "run in the DFT code that needed more memory: 1,073 s on 16 vCPUs (AMD EPYC).", "r²SCAN+rVV10 single point (133 atoms): 836 s on 32 vCPUs (AMD EPYC).", "r²SCAN+rVV10 single point (133 atoms): 878 s on 16 vCPUs (AMD EPYC).", "rev-vdW-DF2 relaxation (133 atoms): 1,798 s on 8 vCPUs (AMD EPYC).", "rev-vdW-DF2 single point (133 atoms): 216 s on 16 vCPUs (AMD EPYC).", "vdW-DF2 relaxation (133 atoms): 836 s on 16 vCPUs (AMD EPYC).", "vdW-DF2 single point (133 atoms): 166 s on 32 vCPUs (AMD EPYC)."]}